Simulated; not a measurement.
{"formula": "CaPtAs", "space_group": "I4_1md", "property": "surface energy and work function", "of": {"face": "(1 1 6)", "terminations": ["As, with Ca at 0.46 Å beneath it as cut", "Pt, with Ca at 0.46 Å beneath it as cut"]}, "method": {"name": "r²SCAN on a slab", "program": "dft", "known_error": "In our r²SCAN tests, work functions were 0.2 eV too low on average and up to 0.7 (37 faces of 16 crystals), and five elements' mean surface energies within 21% of measurement; compounds' are untested."}, "notes": ["The surface stress is rough: in our test on one face of a metal, it went from 0.8 to 1.9 N/m with the mesh and the thickness.", "The slab's two sides differ, so its energy and stress are their means, and any pair of numbers is in the order of the terminations.", "The slab is bare and stoichiometric. A learned potential (PET-OMat) chose its cut and starting positions, from which r²SCAN relaxed it, with its middle held. A reconstruction may have been missed, and no other thickness was tried.", "The values leave out spin–orbit coupling."], "structure": {"cell": {"a": 4.193, "c": 43.923}, "sites": [["Ca", "4a", 0, 0, 0], ["Ca", "4a", 0, 0, 0.1663], ["Ca", "4a", 0, 0, 0.3328], ["Pt", "4a", 0, 0, 0.5276], ["Pt", "4a", 0, 0, 0.6936], ["Pt", "4a", 0, 0, 0.8613], ["As", "4a", 0, 0, 0.4721], ["As", "4a", 0, 0, 0.6385], ["As", "4a", 0, 0, 0.8057]], "relaxed_in": "r²SCAN", "starting_structure": "a calculated one from the Materials Project", "slab": {"atoms": 72, "thickness_A": 11.0, "surface_cell": {"a": 5.93, "b": 23.69, "gamma": 90.0}}}, "values": {"mean_surface_energy_J_per_m2": 0.85, "work_function_eV": [4.11, 4.05], "mean_tensile_surface_stress_averaged_over_directions_N_per_m": 0.4, "outer_atoms_move_out_from_slab_middle_A": [{"As": -0.07}, {"Pt": {"least": -0.41, "greatest": -0.27}}]}, "ground_state": {"method": "r²SCAN", "program": "dft", "energy_above_hull_meV_per_atom": 7, "magnetic_order": "none"}, "notes_on_the_results": {"notes": ["The cut breaks 12.8 Ca–As (3.19 to 3.22 Å), 10.0 Ca–Pt (3.20 to 3.24 Å) and 4.3 Pt–As (2.41 to 2.44 Å) bonds per nm², for the two new faces together.", "The remaining notes are on the crystal's structure and ground state.", "The crystal lies 7 meV per atom above another structure of this formula, one from Alexandria in space group I4_1md too but with its atoms arranged differently."]}, "run_times": {"this_property": ["The learned potential PET-OMat, first guess at the structure, which DFT may not use (18 atoms): 17 s on 4 vCPUs (AMD EPYC).", "The learned potential PET-OMat, screening and relaxations of candidate slabs, 3 runs (at most 112 atoms): from 59 s (1 face) to 8.9 min (13 faces) on 16 vCPUs, summing to 14 min.", "r²SCAN relaxation in a fixed cell, 4 runs (cell with vacuum): from 2.5 min (36 atoms, 45 k-points, 5 steps) to 17 min (108 atoms, 10 k-points, 7 steps) on 16 vCPUs (Intel Xeon), summing to 30 min.", "r²SCAN single point, 8 runs: from 54 s (36 atoms, 91 k-points, cell with vacuum) to 16 min (108 atoms, 21 k-points, cell with vacuum) on 16 vCPUs, summing to 50 min.", "Together these used 25 vCPU-hours.", "These runs were for 4 cuts of its faces together."]}}